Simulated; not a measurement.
{"formula": "CuOsF6", "space_group": "P-1", "property": "magnetic ordering temperature, exchange couplings and magnons", "method": {"name": "r²SCAN+U (U = 3 eV on Cu) fit to collinear orders' energies, with a classical Monte Carlo", "program": "The DFT code and UppASD 6.0.2", "known_error": "Our tests had too few crystals with such spins to give its error."}, "notes": ["These values belong to the calculated collinear order, which may well not be the real one, and another order would have others.", "The couplings are from the energies of collinear orders, with the relaxed crystal held. 38 runs were made, in cells of up to 32 atoms. The k-meshes have 48 to 90 points.", "The Curie–Weiss temperature is much rougher than an ordering temperature, and can have the wrong sign where couplings compete.", "With a U the couplings and magnons may still be too strong. Classical spins order too low, which can hide that in the temperature.", "The values leave out spin–orbit coupling.", "The remaining notes are on the crystal's structure and ground state.", "The magnetic orders were compared without spin–orbit coupling, which is strong on Os, and can change which is lowest.", "r²SCAN+U can choose the wrong magnetic order, or give one to a crystal that really has none.", "With a U, an order of the d orbitals can distort a crystal far more than it really does."], "caution": "Some of these results are doubtful; see the notes after them.", "structure": {"cell": {"a": 4.915, "b": 4.983, "c": 5.343, "alpha": 115.26, "beta": 90.26, "gamma": 118.19}, "sites": [["Cu", "1a", 0, 0, 0], ["Os", "1f", 0.5, 0, 0.5], ["F", "2i", 0.108, 0.8662, 0.2606], ["F", "2i", 0.2568, 0.8535, 0.7542], ["F", "2i", 0.4198, 0.5454, 0.2665]], "relaxed_in": "r²SCAN+U (U = 3 eV on Cu)", "starting_structure": "a calculated one, made by putting other elements into a structure from the Materials Project or the Crystallography Open Database and relaxing it with the learned potential PET-OMat"}, "values": {"neel_temperature_K": null}, "ground_state": {"method": "r²SCAN+U", "program": "dft", "energy_above_hull_meV_per_atom": 24, "magnetic_order": "antiferromagnetic", "kind_of_order_is_decided_in_this_method": false}, "notes_on_the_results": {"notes": ["The fit is too poor for any of the figures below to be given as a value. Such a misfit comes from couplings of more than two spins, from orbitals that are filled differently in different orders, or from longer couplings than could be fitted.", "They are fitted to E = −Σ J e·e over pairs of unit vectors, so a positive J favours parallel spins. There are 7 couplings, out to 5.0 Å, which take in those of longer bonds. Of the couplings, 3 are too small to tell from none, and taken as none. The fit misses the energies by 2.7 meV per spin, where those energies span 43 meV per spin. The spins are Cu 1.0 and Os 2.0 μB, by the orders' net moments.", "The chief couplings in meV, each with the first atom's number of such neighbours and how their spins lie: Cu–Os +16.2 (2 at 3.62 Å, parallel), +3.0 (2 at 3.64 Å, opposed); Cu–Cu −3.6 (2 at 4.91 Å, opposed); Os–Os −2.2 (2 at 4.91 Å, opposed).", "All of one atom's couplings add up to: Cu +33.7, Os +30.8 meV. In such a sum each counts as positive where it favours this order. In the model, parallel spins lie 0.25 meV per spin below this order, with the structure held.", "Cooled in UppASD, the model ends in a spiral or canted state, 0.36 meV per spin below this order. That gain is 2.2% of the cooled state's energy. In that state the Cu–Os pairs at 3.64 Å that are opposed in this order have a mean cosine of +0.31, and the Cu–Cu pairs at 4.91 Å that are opposed in this order have a mean cosine of +0.05. The gain is under twice what the fit misses its own energies by, so it doesn't show which state is really lower.", "In a classical Monte Carlo (UppASD) the cooled state orders at 12 K, against 127 K in mean field. That state isn't the collinear order that was calculated. In one direction its order has next to no stiffness, since its layers or chains are hardly coupled or since couplings cancel, and a lone layer or chain of such spins never quite orders. So the Monte Carlo's figure is only an estimate: the temperature at which the order spreads across the finite sample that was simulated, or across one of its layers. Whether and where the real crystal orders would depend on its anisotropy and on quantum fluctuations, which are left out. The Curie–Weiss temperature is +100 K for these classical spins.", "With the same couplings, quantum spins that all had one S would have mean-field and Curie–Weiss temperatures (S + 1)/S times as large as these classical ones. But the model's moments differ in size, and if the real spins do too, no such factor holds.", "The remaining notes are on the crystal's structure and ground state.", "The crystal's relaxation began in space group R-3 with 8 atoms in the primitive cell, and didn't keep that symmetry.", "The magnetic order is undecided, since the lowest states are too close to rank with confidence.", "The gap depends on the order: in r²SCAN+U and on the same k-points, another state, with a net moment of 3.0 μB per formula unit, has no gap.", "The crystal has moments on Os, which has no U, and in our tests on such compounds the gap in r²SCAN+U was typically a third of HSE06's."]}, "run_times": {"this_property": ["r²SCAN+U single point, 38 runs (spin-polarised): from 4 s (16 atoms, 90 k-points) to 86 s (32 atoms, 48 k-points) on 16 vCPUs, summing to 24 min.", "UppASD, classical Heisenberg Monte Carlo temperature scan with the model's ground state (4 spins and 12 couplings per cell, supercells of some thousands of spins): 30 s on 16 vCPUs (Intel Xeon).", "Together these used 6.5 vCPU-hours."]}}